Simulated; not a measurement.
{"formula": "ZnMnF6", "space_group": "P-31c", "property": "phonon spectrum", "method": {"name": "harmonic phonons by finite displacements in r²SCAN+U", "program": "The DFT code for the forces and phonopy 4.13 for the interpolation, with our own scripts for the force constants and sums", "known_error": "In our tests of r²SCAN on magnetic insulators, mostly with a U, the highest optical frequency at Γ, without any longitudinal shift, was typically 1% from the measured one and at worst 35% (17 crystals), and the entropy, which lacks the spins' part, up to 22% too low (4)."}, "notes": ["The force constants are from frozen waves at 4 distinct wavevectors, on a superlattice that is at least 9 Å across.", "The LO–TO splitting is from Born charges and ε∞ found by perturbation theory with PBEsol+U, on the crystal as relaxed in PBEsol+U, with a U of 3.9 eV on Mn, so the longitudinal modes and the highest frequency are less sure than the rest.", "On a superlattice under 10 Å across the displacements may be off by 5% or more, since it has few of the long waves on which they rest.", "The sums over the modes are given whether or not the crystal survives to each temperature, and leave out anharmonicity, thermal expansion and the spins' part.", "An instability between the calculated wavevectors could be missed, as could a weak one to a uniform strain.", "The Debye temperature is that of a Debye spectrum with the same mean frequency, and can lie far from the usual one, which rests on the sound waves.", "The dispersion's lines are in the reciprocal axes of the conventional cell, and run from Γ up to the wave that doubles the primitive cell. A point with * is interpolated, which is least sure for the lowest branches, and can make a real mode imaginary. At ζ = 0 the longitudinal modes have their shift for that direction. On a superlattice under 10 Å across, a low mode with * can be off by half or more, as one was in our test of HfVGe.", "The remaining notes are on the crystal's structure and ground state.", "In our tests on five chlorides and bromides, the gap in r²SCAN with a U was up to 1.5 eV too narrow. We have tested no fluoride, whose gap may be several eV too narrow.", "r²SCAN+U can choose the wrong magnetic order, or give one to a crystal that really has none."], "caution": "The crystal's structure or ground state is in some doubt; see the notes after the results.", "structure": {"cell": {"a": 4.831, "c": 9.017}, "sites": [["Zn", "2c", "1/3", "2/3", 0.25], ["Mn", "2b", 0, 0, 0], ["F", "12i", 0.0167, 0.314, 0.1168]], "relaxed_in": "r²SCAN+U (U = 1.7 eV on Mn)", "starting_structure": "a calculated one from the Alexandria database"}, "values": {"has_imaginary_modes": false, "highest_frequency_cm-1": 714, "optical_frequencies_at_gamma_cm-1": [103, 103, 111, 111, 141, 159, 159, 172, 178, 182, 182, 192, 192, 214, 214, 229, 254, 255, 255, 280, 303, 309, 309, 325, 330, 339, 339, 341, 341, 352, 352, 376, 376, 489, 489, 519, 519, 560, 560, 582, 582, 597, 616, 621, 714], "frequencies_at_zone_boundary_cm-1": {"A": [58, 58, 58, 58, 93, 93, 142, 142, 142, 142, 188, 188, 188, 188, 191, 191, 234, 234, 234, 234, 249, 249, 306, 306, 321, 321, 322, 322, 322, 322, 357, 357, 362, 362, 362, 362, 503, 503, 503, 503, 573, 573, 573, 573, 619, 619, 712, 712], "M": [70, 89, 97, 103, 121, 122, 129, 140, 148, 158, 162, 163, 177, 180, 189, 196, 211, 226, 236, 251, 252, 265, 276, 276, 308, 309, 313, 315, 322, 335, 341, 341, 355, 375, 377, 381, 499, 509, 519, 563, 570, 571, 598, 604, 607, 613, 617, 693], "L": [84, 84, 106, 106, 117, 117, 145, 145, 145, 145, 157, 157, 177, 177, 196, 196, 221, 221, 241, 241, 256, 256, 278, 278, 299, 299, 316, 316, 332, 332, 344, 344, 363, 363, 380, 380, 503, 503, 534, 534, 585, 585, 594, 594, 609, 609, 661, 661]}, "dispersion_cm-1": {"(ζ, 0, 0)": {"ζ = 0": [0, 0, 0, 103, 104, 111, 111, 141, 159, 159, 172, 178, 182, 192, 192, 214, 214, 217, 229, 254, 255, 256, 280, 303, 309, 309, 325, 330, 339, 339, 341, 343, 352, 352, 376, 381, 489, 489, 519, 519, 560, 569, 582, 597, 616, 621, 678, 714], "ζ = 1/4*": [48, 61, 84, 102, 107, 115, 124, 146, 150, 160, 161, 173, 182, 188, 188, 193, 221, 224, 236, 241, 255, 263, 282, 296, 301, 305, 317, 320, 332, 334, 344, 348, 353, 363, 378, 379, 497, 502, 513, 533, 573, 581, 583, 594, 610, 617, 671, 688], "ζ = 1/2": [70, 89, 97, 103, 121, 122, 129, 140, 148, 158, 162, 163, 177, 180, 189, 196, 211, 226, 236, 251, 252, 265, 276, 276, 308, 309, 313, 315, 322, 335, 341, 341, 355, 375, 377, 381, 499, 509, 519, 563, 570, 571, 598, 604, 607, 613, 617, 693]}, "(ζ, ζ, 0)": {"ζ = 0": [0, 0, 0, 103, 104, 111, 111, 141, 159, 159, 172, 178, 182, 192, 192, 214, 214, 217, 229, 254, 255, 256, 280, 303, 309, 309, 325, 330, 339, 339, 341, 343, 352, 352, 376, 381, 489, 489, 519, 519, 560, 569, 582, 597, 616, 621, 678, 714], "ζ = 1/3*": [96, 100, 100, 102, 120, 120, 121, 144, 144, 155, 155, 164, 186, 186, 188, 196, 196, 237, 237, 238, 262, 262, 269, 272, 311, 316, 319, 323, 323, 328, 328, 345, 357, 357, 382, 382, 503, 503, 537, 537, 565, 585, 596, 596, 611, 620, 656, 656], "ζ = 1/2": [70, 89, 97, 103, 121, 122, 129, 140, 148, 158, 162, 163, 177, 180, 189, 196, 211, 226, 236, 251, 252, 265, 276, 276, 308, 309, 313, 315, 322, 335, 341, 341, 355, 375, 377, 381, 499, 509, 519, 563, 570, 571, 598, 604, 607, 613, 617, 693]}, "(0, 0, ζ)": {"ζ = 0": [0, 0, 0, 103, 103, 111, 111, 141, 159, 159, 172, 182, 182, 192, 192, 214, 214, 217, 229, 254, 255, 255, 295, 303, 309, 309, 325, 330, 339, 339, 341, 341, 352, 359, 376, 376, 489, 489, 519, 519, 560, 560, 582, 582, 616, 621, 700, 714], "ζ = 1/4*": [30, 30, 49, 84, 84, 126, 126, 126, 154, 154, 179, 185, 185, 191, 191, 205, 220, 220, 239, 248, 248, 253, 299, 306, 314, 314, 322, 327, 331, 331, 350, 350, 354, 359, 372, 372, 493, 493, 514, 514, 564, 564, 580, 580, 617, 620, 705, 714], "ζ = 1/2": [58, 58, 58, 58, 93, 93, 142, 142, 142, 142, 188, 188, 188, 188, 191, 191, 234, 234, 234, 234, 249, 249, 306, 306, 321, 321, 322, 322, 322, 322, 357, 357, 362, 362, 362, 362, 503, 503, 503, 503, 573, 573, 573, 573, 619, 619, 712, 712]}}, "density_of_states": {"bin_width_cm-1": 40, "percent_of_modes": [0, 3, 8, 11, 11, 6, 8, 9, 12, 6, 0, 0, 6, 3, 7, 6, 2, 1]}, "mean_frequency_cm-1": 318, "mean_frequency_by_element_cm-1": {"Zn": 183, "Mn": 385, "F": 329}, "debye_temperature_of_the_mean_frequency_K": 610, "widest_gap_cm-1": 106, "branch_groups": [{"branches": 36, "range_cm-1": [0, 383], "kinetic_energy_percent": {"F": 74, "Zn": 17}}, {"branches": 12, "range_cm-1": [489, 714], "kinetic_energy_percent": {"F": 78, "Mn": 22}}], "zero_point_energy_meV_per_atom": 59.1, "vibrational_free_energy_meV_per_atom": {"50 K": 59, "100 K": 57, "200 K": 47, "298 K": 29, "600 K": -64, "1000 K": -243}, "vibrational_entropy_J_per_K_mol_atoms": {"50 K": 1.3, "100 K": 5.2, "200 K": 14.0, "298 K": 21.3, "600 K": 36.7, "1000 K": 49.0}, "isochoric_heat_capacity_J_per_K_mol_atoms": {"50 K": 3.1, "100 K": 8.8, "200 K": 16.4, "298 K": 20.1, "600 K": 23.5, "1000 K": 24.4}, "isochoric_specific_heat_at_298_K_J_per_g_K": 0.685, "mean_on_site_force_constant_N_per_m": {"Zn": 159, "Mn": 630, "F": 152}, "rms_displacement_along_one_axis_at_298_K_Å": {"Zn": 0.086, "Mn": 0.074, "F": 0.103}, "rms_displacement_along_one_axis_at_0_K_Å": {"Zn": 0.043, "Mn": 0.037, "F": 0.061}, "rms_displacement_by_axis_at_298_K_Å": {"Zn": {"c": 0.082, "perpendicular to c": 0.088}, "Mn": {"c": 0.069, "perpendicular to c": 0.076}, "F": {"c": 0.103, "perpendicular to c": 0.103}}}, "ground_state": {"method": "r²SCAN+U", "program": "dft", "energy_above_hull_meV_per_atom": 8, "magnetic_order": "ferromagnetic", "kind_of_order_is_decided_in_this_method": false}, "notes_on_the_results": {"notes": ["The optical frequencies at Γ are without the shift of the longitudinal modes, which takes none above the highest.", "The zone's boundary is listed only where a wave doubles the cell. The softest mode there has 54% of its kinetic energy on F, 24% on Zn and 22% on Mn, and moves the atoms mostly perpendicular to c.", "The forces are those of its calculated ferromagnetic order at 0 K.", "The remaining notes are on the crystal's structure and ground state.", "The crystal lies 8 meV per atom above another structure of this formula, one from the Materials Project in space group R-3.", "The magnetic order is undecided, since the lowest states are too close to rank with confidence.", "The gap depends on the order: in r²SCAN+U and on the same k-points, another state, with opposed spins and no net moment, has a gap that is 0.14 eV wider."]}, "run_times": {"this_property": ["r²SCAN+U single point (16 atoms, 96 k-points, spin-polarised): 18 s on 4 vCPUs (AMD EPYC).", "r²SCAN+U single point, 42 runs (spin-polarised): from 10 s (16 atoms, 96 k-points) to 75 s (32 atoms, 48 k-points) on 16 vCPUs, summing to 18 min.", "PBEsol+U single point, 2 runs (16 atoms, spin-polarised): 9 s (75 k-points) and 17 s (256 k-points) on 4 vCPUs.", "PBEsol+U relaxation (16 atoms, 75 k-points, spin-polarised, 6 steps): 12 s on 4 vCPUs (AMD EPYC).", "PBEsol+U single point with band energies, 2 runs (16 atoms, 256 k-points, spin-polarised): 11 s (bands at 26 k-points) and 16 s (bands at 70 k-points) on 16 vCPUs (AMD EPYC).", "PBEsol+U DFPT permittivity and Born charges with their ground state (16 atoms, 108 k-points, further k-points of its own for the field's response, spin-polarised): 27 s on 16 vCPUs (AMD EPYC).", "phonopy, phonon spectrum and thermal properties from given force constants (16 atoms): 5 s on 4 vCPUs (AMD EPYC).", "phonopy, phonon density of states from given force constants (16 atoms): 3 s on 4 vCPUs (AMD EPYC).", "phonopy, phonon dispersion from given force constants (16 atoms): 2 s on 4 vCPUs (AMD EPYC).", "Together these used 5.1 vCPU-hours."]}}